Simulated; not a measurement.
{"formula": "Sr4SnTe5", "space_group": "I4/mmm", "property": "Seebeck coefficient against doping and temperature", "of": {"carriers": "electrons"}, "method": {"name": "Boltzmann equation at a constant relaxation time, on r²SCAN's bands with spin–orbit coupling and without rVV10", "program": "The DFT code and BoltzTraP2 26.3.1", "known_error": "In our tests on 18 doped crystals with gaps under 1 eV in r²SCAN, it missed 76 measured coefficients by 24 μV/K in the median, and nine in ten by under 100. Our checks add no k-points between the lines that a note describes, so a value can occasionally be off by several times what they show, above all where many bands cross near an edge, as in a supercell."}, "notes": ["Each mass is that of one parabolic band with as many electrons and the same conductivity or Seebeck coefficient. Those are of the electrons alone, and count the undoped crystal's own among them.", "While one sign of carrier conducts, the coefficient depends on how the relaxation time changes with energy, and not on its length. The second set of values has scattering in proportion to the density of states, which in doped crystals missed measurements by more, nearly always falling short, and sometimes had the wrong sign.", "Doping only moves the Fermi level in the static crystal's bands, which is crude at 10²¹ per cm³. Phonon drag and polarons are left out, and whether the crystal can be so doped or so heated isn't calculated.", "The remaining notes are on the crystal's structure and ground state.", "Without spin–orbit coupling, a narrow gap in r²SCAN+rVV10 of a compound of Sb, Te, Hg or Tl can be too wide as well as too narrow.", "With spin–orbit coupling a gap in r²SCAN+rVV10 is usually too narrow, so it needn't be nearer the real one than the gap without."], "caution": "Some of these results are doubtful; see the notes after them.", "structure": {"cell": {"a": 4.669, "c": 33.121}, "sites": [["Sr", "4e", 0, 0, 0.1994], ["Sr", "4e", 0, 0, 0.4011], ["Sn", "2a", 0, 0, 0], ["Te", "2b", 0, 0, 0.5], ["Te", "4e", 0, 0, 0.0978], ["Te", "4e", 0, 0, 0.3002]], "relaxed_in": "r²SCAN+rVV10", "starting_structure": "a calculated one from the Alexandria database"}, "values": {"net_doping_per_cm3": [1e+18, 1e+19, 1e+20, 1e+21], "seebeck_coefficient_microvolt_per_K": {"300 K": [-396, -201, -68, -34], "600 K": [-493, -299, -146, -58], "900 K": [-523, -378, -207, -76]}, "seebeck_coefficient_with_scattering_by_density_of_states_microvolt_per_K": {"300 K": [-374, -176, -18, -41], "600 K": [-437, -240, -69, -56], "900 K": [-431, -295, -120, -65]}, "seebeck_coefficient_by_axis_microvolt_per_K": {"a": {"300 K": [-396, -201, -68, -34], "600 K": [-493, -299, -146, -58], "900 K": [-523, -378, -207, -76]}, "c": {"300 K": [-401, -207, null, null], "600 K": [null, null, null, null], "900 K": [null, null, null, null]}}, "conductivity_over_relaxation_time_1e18_per_ohm_m_s": {"300 K": [0.17, 1.6, 12, 110], "600 K": [0.14, 1.4, 12, 110], "900 K": [0.13, 1.2, 11, 110]}, "conductivity_over_relaxation_time_by_axis_1e18_per_ohm_m_s": {"a": {"300 K": [0.25, 2.4, 18, 160], "600 K": [0.21, 2.0, 17, 160], "900 K": [0.2, 1.8, 17, 160]}, "c": {"300 K": [9.8e-06, 9.5e-05, null, null], "600 K": [null, null, null, null], "900 K": [null, null, null, null]}}, "undoped_seebeck_coefficient_microvolt_per_K": {"600 K": 27, "900 K": -20}, "undoped_seebeck_coefficient_with_scattering_by_density_of_states_microvolt_per_K": {"600 K": 120, "900 K": 91}, "undoped_seebeck_coefficient_by_axis_microvolt_per_K": {"a": {"600 K": 27, "900 K": -20}, "c": {"600 K": null, "900 K": null}}, "undoped_conductivity_over_relaxation_time_1e18_per_ohm_m_s": {"600 K": 0.0017, "900 K": 0.048}, "undoped_conductivity_over_relaxation_time_by_axis_1e18_per_ohm_m_s": {"a": {"600 K": 0.0026, "900 K": 0.073}, "c": {"600 K": null, "900 K": null}}, "undoped_carriers_of_each_sign_per_cm3": {"600 K": 5900000000000000.0, "900 K": 2e+17}, "fermi_level_above_the_conduction_band_bottom_eV": {"300 K": [-0.07, 0.0, 0.13, 0.44], "600 K": [-0.18, -0.06, 0.11, 0.44], "900 K": [-0.32, -0.14, 0.07, 0.43]}, "conductivity_mass_in_electron_masses": {"300 K": [0.17, 0.18, 0.24, 0.26], "600 K": [0.2, 0.21, 0.24, 0.26], "900 K": [0.23, 0.23, 0.25, 0.27]}, "seebeck_mass_in_electron_masses": {"300 K": [0.47, 0.45, 0.5, 1.1], "600 K": [0.5, 0.5, 0.63, 0.98], "900 K": [0.62, 0.63, 0.73, 0.88]}, "highest_power_factor_over_relaxation_time_1e10_W_per_m_K2_s": {"300 K": 16, "600 K": 45, "900 K": 77}, "doping_at_that_power_factor_per_cm3": {"300 K": 8e+20, "600 K": 6e+20, "900 K": 5e+20}, "seebeck_coefficient_at_that_power_factor_microvolt_per_K": {"300 K": -42, "600 K": -82, "900 K": -115}, "with_a_coefficient_of_at_least_100_microvolt_per_K": {"highest_power_factor_over_relaxation_time_1e10_W_per_m_K2_s": {"300 K": 6.7, "600 K": 42}, "doping_at_that_power_factor_per_cm3": {"300 K": 1e+19, "600 K": 4e+20}, "seebeck_coefficient_at_that_power_factor_microvolt_per_K": {"300 K": -170, "600 K": -100}}, "gap_of_these_bands_eV": 0.89}, "ground_state": {"method": "r²SCAN+rVV10", "program": "dft", "energy_above_hull_meV_per_atom": 20, "magnetic_order": "none"}, "notes_on_the_results": {"notes": ["The undoped crystal's own electrons and holes change the coefficient by 10 μV/K or more up to 10¹⁸ per cm³ at 900 K, and the second set's often at heavier doping and lower temperature too. Those values hang on the gap, and on giving electrons and holes the same relaxation time. r²SCAN usually makes a gap too narrow. HSE06 gives these bands a gap of 1.07 eV.", "The bands have a gap of 0.89 eV, against a gap of 1.03 eV without spin–orbit coupling.", "The sums count the calculated bands' states within 1.2 eV of the band edges, with BoltzTraP2's limit on the Fermi function's argument (fd._FD_XMAX) set to 60. For the second set, our script finds the mean squared velocity at each energy in bins of 0.005 meV, on up to eight randomly shifted k-meshes.", "BoltzTraP2 interpolated the bands from 639 k-points that symmetry leaves distinct, and misses further points near the edges by about 1 meV. The crystal's lattice planes lie up to 16.6 Å apart, so each k-point near a band edge was put on a line of 16 across the zone, at right angles to those planes. As a check, the sums were repeated with lines of half as many, and with a Fourier series that is smoother from one line to the next, each time with other random shifts. That changes the given tables of Seebeck coefficients and conductivities by 3% or less, with a coefficient's size taken as at least 86 μV/K and at most 500. Any that it changes by over 5%, or doesn't give, is null, as is an axis's coefficient wherever its conductivity is. So is any mass or power factor that rests on one, or itself changes by over 10%, or whose best doping isn't settled.", "The undoped values hang on the gap, and the coefficient above all on the assumption that electrons and holes have the same relaxation time. At 900 K the two sets disagree even in its sign, so the bands alone don't settle it. At 600 K they hold only for a perfect crystal, since a real one's defects can outnumber so few carriers. At 300 K so few carriers cross the gap that they aren't given.", "The values without an axis are for grains of all orientations side by side. It can conduct under 5% as well along c as it does at best, so the coefficient there is of little use, and a few carriers of the other sign can set it.", "The highest power factor is sought among the dopings of 10¹⁷ to 10²¹ per cm³ that give the coefficient the carriers' own sign, and leave the Fermi level within 0.5 eV of the gap. At 300 and 600 K its coefficient is under 100 μV/K in size, so the carriers' own conduction of heat would leave a poor thermoelectric."]}, "run_times": {"this_property": ["r²SCAN single point, 2 runs (10 atoms): 11 s (25 k-points) and 19 s (128 k-points) on 4 vCPUs (AMD EPYC).", "r²SCAN single point with band energies, 2 runs (10 atoms, 25 k-points): 13 s (bands at 14 k-points) and 25 s (bands at 50 k-points) on 4 vCPUs (AMD EPYC).", "r²SCAN+SOC single point with band energies, 4 runs (10 atoms, 25 k-points): from 19 s (bands at 62 k-points) to 1.8 min (bands at 120 k-points) on 16 vCPUs, summing to 3.3 min.", "r²SCAN+SOC single point with band energies, 2 runs (10 atoms, 25 k-points): 52 s (bands at 184 k-points) and 59 s (bands at 183 k-points) on 16 vCPUs (Intel Xeon).", "BoltzTraP2, band interpolation and Boltzmann transport, 3 runs (10 atoms, 8 bands): from 12 s (639 irreducible k-points) to 15 s (421 irreducible k-points) on 4 vCPUs (AMD EPYC), summing to 40 s.", "Together these used 90 vCPU-minutes."]}}